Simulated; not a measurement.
{"material": "amorphous SiO₂/largely crystalline HfO₂ with an oxide layer of 50% Mg and 50% Zr", "family": "dipole layers between amorphous silica and largely crystalline hafnia", "design": {"dopant": "Zr", "codopant": "Mg", "share": 50}, "added_cations_1e14_per_cm2": {"Mg": 3.63, "Zr": 3.63}, "method": "Learned potentials made this structure. NEP89 quenched the two films, and PET-MAD relaxed them, and then, with every mass set to 25 u, melted the middle of the stack at 5000 K, held it at 3200 K for 4.5 ps, cooled it to 1400 K in 9 ps and then to 100 K, and relaxed it. r²SCAN at 500 eV (PAW, Γ point, dipole correction) then relaxed it for up to 12 steps, towards 0.12 eV/Å. Atoms tagged 0 stayed where the potentials put them, and those tagged 2 moved as one body. The undoped stacks' and crystalline oxides' values were calculated beforehand in the DFT code, with the same PAW files. A threshold shift is the vacuum step of a blank, which is the same stack with a layer of HfO₂, less this stack's.", "check_against_measurements": "This method missed its check: for six elements, differences between mean shifts were 0.32 V off, where 0.25 was allowed and predicting no change gives 0.44. That supports a large change's direction, and not its size. The other quantities are unchecked. No measured shift was compared for Zr.", "limits": "There is no silicon channel, gate metal or fixed charge, and the layer was put at the interface by hand. The potentials have no explicit long-range electrostatics. PET-MAD's energies favour large dipoles more than r²SCAN's do, so it probably exaggerates differences between layers. The slab's free faces can set its gap. The melt's height is fixed by an assumed volume for each oxide, which the added thickness mostly repeats.", "note": "This is one small glass. Its step scatters from glass to glass by 0.6 to 1.2 V, depending on the layer, so only the mean of many is a prediction. A state's shares are as the DFT code divides it among the atoms, and another division would give other shares.", "zero_of_the_shifts": "The blank only adds HfO₂ to HfO₂, which should shift nothing, yet its vacuum step lies 0.26 ± 0.05 V from that of the stack with no layer, for an unknown cause. So the zero of these shifts is unsure by about that much, and those from the blank were mostly more negative than the measured ones. This layer's mean shift is negative from the blank and positive from the stack with no layer, so the calculation doesn't show which way it moves a threshold.", "threshold_shift_of_all_cells_V": {"mean": -0.186, "standard_error": 0.068, "cells": 127, "mean_from_the_stack_with_no_layer": 0.075}, "r2SCAN": {"vacuum_step_hafnia_less_silica_eV": -1.552, "slab_gap_eV": 4.411, "highest_filled_state_shares": {"O": 0.94, "Si": 0.03, "Hf": 0.01, "Mg": 0.01, "Zr": 0.01}, "lowest_empty_state_shares": {"O": 0.38, "Si": 0.01, "Hf": 0.14, "Mg": 0.01, "Zr": 0.46}, "threshold_shift_V": -0.108, "largest_force_left_eV_per_angstrom": 0.115, "dopants": {"Mg": {"effective_coordination_number": 4.22, "oxygen_bond_angstrom": 2.008, "share_of_its_oxygens_on_Si": 0.38, "share_of_its_oxygens_on_Hf": 0.69}, "Zr": {"effective_coordination_number": 4.75, "oxygen_bond_angstrom": 2.041, "share_of_its_oxygens_on_Si": 0.37, "share_of_its_oxygens_on_Hf": 0.68}}, "Si_O_Si_bridges": 41, "oxygens_on_one_Si": 14, "O_O_bonds": 0}, "structure_from_the_learned_potentials": {"cell_angstrom": [10.5, 10.5, 29.0], "elements": "O O O O O O Si O O O O Si O Si O O O O O O Si Si O O O Si O O Si Si O O Si O O O Si Si O O O Si O Si O Si O O O O O Si Si Si O O Si Si O Si O Si O Si O O O Si O O O Si O Hf Hf O O Hf O Hf Hf O O Hf O O Hf O O O O O Hf Hf Hf O O O O O O Hf O Hf O O O Hf O Hf O Hf Hf Hf O O Hf O O O O O O Hf O O O O O O O O Hf O O O Hf Hf O O Hf Hf O O O O O O O O Mg O O Zr O O O Zr Mg Mg Zr Zr O Mg", "tags": "01110010100100101010101110010100001011001011010001100111001001001101110112221122112222222111111122212222122211122111112121111222112112212122211111111111111111111111", "positions_angstrom": [[5.513, 0.102, 5.696], [9.728, 0.936, 10.179], [9.13, 2.048, 13.622], [3.961, 8.132, 10.557], [1.048, 9.253, 6.46], [4.401, 6.578, 8.584], [4.314, 3.521, 9.807], [0.268, 1.223, 5.655], [4.64, 0.514, 12.518], [9.171, 1.807, 7.641], [7.974, 6.078, 5.527], [4.854, 1.55, 13.745], [6.774, 4.021, 6.505], [9.333, 6.546, 8.268], [3.77, 1.227, 14.87], [2.059, 8.61, 8.773], [9.463, 8.735, 12.764], [5.366, 3.629, 8.587], [9.342, 6.425, 9.831], [2.837, 3.448, 9.146], [5.176, 7.624, 9.568], [8.251, 4.642, 6.305], [4.279, 4.603, 11.033], [6.388, 7.028, 10.511], [5.098, 3.071, 13.204], [6.03, 10.327, 8.71], [4.247, 4.987, 6.542], [5.997, 0.055, 10.305], [10.263, 1.562, 8.794], [2.598, 9.016, 10.25], [8.074, 7.434, 7.714], [4.642, 2.486, 6.288], [9.298, 1.867, 6.021], [9.106, 3.44, 5.583], [0.374, 0.357, 13.002], [2.879, 0.58, 6.195], [4.585, 0.646, 10.93], [10.113, 0.966, 14.441], [4.71, 0.629, 8.169], [7.489, 8.835, 5.6], [8.768, 7.343, 15.484], [4.408, 0.924, 6.579], [1.344, 8.934, 11.294], [2.532, 8.45, 14.899], [7.22, 0.104, 7.656], [4.79, 4.557, 12.584], [5.75, 8.758, 8.473], [9.016, 5.047, 7.695], [2.831, 7.26, 6.639], [1.411, 2.712, 11.417], [1.326, 8.467, 13.841], [1.318, 0.357, 6.575], [1.547, 7.996, 7.366], [1.444, 3.664, 10.078], [8.574, 2.442, 16.536], [0.814, 5.107, 10.653], [7.268, 7.373, 6.28], [4.265, 6.544, 6.962], [6.838, 7.767, 13.048], [5.257, 3.793, 6.974], [1.049, 0.831, 8.112], [7.078, 6.576, 11.951], [5.643, 7.14, 6.32], [7.098, 10.354, 6.045], [4.656, 2.192, 10.599], [3.202, 0.018, 10.37], [0.276, 7.023, 7.648], [0.486, 9.196, 12.661], [6.195, 5.347, 12.549], [0.298, 3.075, 9.107], [8.124, 0.929, 5.383], [9.657, 5.313, 10.972], [4.174, 2.495, 18.934], [0.504, 1.86, 23.186], [0.505, 7.114, 23.185], [5.757, 3.013, 23.608], [9.29, 9.84, 20.044], [10.072, 2.096, 11.747], [9.259, 8.264, 23.609], [9.256, 9.7, 22.081], [0.547, 0.278, 19.404], [9.575, 1.668, 19.21], [2.25, 8.262, 23.611], [7.504, 7.116, 23.19], [7.504, 0.61, 21.6], [4.004, 0.61, 21.598], [2.255, 4.449, 22.088], [5.755, 8.264, 23.617], [9.255, 5.822, 23.558], [5.756, 4.817, 19.885], [7.11, 2.357, 18.887], [5.825, 7.387, 19.678], [5.918, 8.714, 17.984], [1.908, 8.06, 17.667], [7.727, 0.537, 19.49], [9.272, 7.114, 19.617], [7.508, 3.336, 21.793], [4.005, 5.862, 21.603], [0.508, 5.853, 21.605], [7.987, 4.626, 14.793], [0.506, 3.327, 21.796], [4.004, 7.112, 23.189], [5.752, 0.572, 23.555], [2.254, 9.697, 22.08], [6.339, 8.811, 15.67], [0.505, 8.577, 21.786], [2.258, 5.82, 23.559], [5.756, 4.453, 22.084], [0.65, 1.613, 15.389], [3.963, 0.539, 19.284], [7.589, 4.805, 17.835], [5.754, 9.701, 22.085], [9.259, 4.451, 22.087], [7.522, 6.154, 19.524], [7.408, 7.276, 17.754], [9.13, 4.597, 19.95], [2.37, 3.461, 18.228], [5.761, 10.124, 19.84], [2.253, 3.009, 23.616], [0.413, 6.79, 17.612], [4.005, 3.335, 21.799], [1.958, 1.436, 18.257], [2.272, 4.621, 19.932], [4.031, 6.342, 19.507], [9.143, 10.354, 15.069], [9.254, 0.57, 23.553], [4.006, 8.584, 21.8], [0.504, 0.603, 21.601], [7.658, 9.817, 17.976], [2.69, 3.581, 16.27], [7.504, 5.863, 21.605], [3.804, 5.254, 13.661], [7.437, 5.974, 16.081], [9.255, 3.012, 23.613], [5.753, 5.822, 23.558], [3.982, 5.034, 17.902], [7.505, 1.866, 23.182], [0.404, 5.876, 19.42], [7.504, 8.584, 21.798], [2.254, 0.567, 23.552], [4.004, 1.862, 23.184], [9.073, 3.306, 18.249], [2.376, 9.952, 19.927], [0.406, 9.399, 18.034], [0.427, 4.108, 18.133], [3.95, 8.81, 14.282], [9.189, 3.776, 11.213], [6.256, 1.103, 14.473], [8.63, 6.083, 12.033], [2.108, 7.129, 19.53], [4.933, 10.21, 15.528], [4.648, 10.4, 17.52], [2.561, 6.987, 15.741], [5.716, 3.596, 18.167], [5.513, 6.181, 15.632], [2.257, 9.49, 16.127], [4.0, 7.817, 18.001], [3.704, 5.2, 15.687], [5.365, 7.6, 14.306], [9.194, 8.353, 18.016], [7.458, 2.762, 15.03], [8.159, 8.788, 14.389], [5.788, 3.494, 16.183], [2.278, 1.087, 16.095]]}, "structure_after_r2SCAN": {"cell_angstrom": [10.5, 10.5, 29.0], "elements": "O O O O O O Si O O O O Si O Si O O O O O O Si Si O O O Si O O Si Si O O Si O O O Si Si O O O Si O Si O Si O O O O O Si Si Si O O Si Si O Si O Si O Si O O O Si O O O Si O Hf Hf O O Hf O Hf Hf O O Hf O O Hf O O O O O Hf Hf Hf O O O O O O Hf O Hf O O O Hf O Hf O Hf Hf Hf O O Hf O O O O O O Hf O O O O O O O O Hf O O O Hf Hf O O Hf Hf O O O O O O O O Mg O O Zr O O O Zr Mg Mg Zr Zr O Mg", "tags": "01110010100100101010101110010100001011001011010001100111001001001101110112221122112222222111111122212222122211122111112121111222112112212122211111111111111111111111", "positions_angstrom": [[5.513, 0.102, 5.696], [9.744, 0.924, 10.18], [9.42, 1.967, 13.66], [4.031, 8.102, 10.55], [1.048, 9.253, 6.46], [4.401, 6.578, 8.584], [4.32, 3.518, 9.809], [0.268, 1.223, 5.655], [4.728, 0.536, 12.522], [9.171, 1.807, 7.641], [7.974, 6.078, 5.527], [5.102, 1.544, 13.73], [6.774, 4.021, 6.505], [9.333, 6.546, 8.268], [4.125, 1.209, 14.944], [2.059, 8.61, 8.773], [9.734, 8.661, 12.782], [5.366, 3.629, 8.587], [9.366, 6.371, 9.822], [2.837, 3.448, 9.146], [5.229, 7.603, 9.555], [8.251, 4.642, 6.305], [4.35, 4.591, 11.047], [6.471, 7.038, 10.477], [5.295, 3.068, 13.177], [6.03, 10.327, 8.71], [4.247, 4.987, 6.542], [6.042, 0.072, 10.3], [10.263, 1.562, 8.794], [2.683, 8.979, 10.225], [8.074, 7.434, 7.714], [4.642, 2.486, 6.288], [9.298, 1.867, 6.021], [9.106, 3.44, 5.583], [0.632, 0.309, 12.978], [2.879, 0.58, 6.195], [4.628, 0.645, 10.936], [10.43, 0.887, 14.446], [4.71, 0.629, 8.169], [7.489, 8.835, 5.6], [9.073, 7.203, 15.345], [4.408, 0.924, 6.579], [1.492, 8.826, 11.304], [2.88, 8.449, 14.9], [7.22, 0.104, 7.656], [4.94, 4.548, 12.572], [5.75, 8.758, 8.473], [9.016, 5.047, 7.695], [2.831, 7.26, 6.639], [1.491, 2.702, 11.405], [1.632, 8.496, 13.891], [1.318, 0.357, 6.575], [1.547, 7.996, 7.366], [1.466, 3.659, 10.074], [8.981, 2.379, 16.498], [0.873, 5.107, 10.651], [7.268, 7.373, 6.28], [4.265, 6.544, 6.962], [7.04, 7.815, 13.005], [5.257, 3.793, 6.974], [1.049, 0.831, 8.112], [7.199, 6.613, 11.912], [5.643, 7.14, 6.32], [7.098, 10.354, 6.045], [4.657, 2.184, 10.586], [3.261, -0.012, 10.375], [0.276, 7.023, 7.648], [0.745, 9.152, 12.697], [6.31, 5.393, 12.517], [0.299, 3.068, 9.128], [8.124, 0.929, 5.383], [9.729, 5.29, 10.981], [4.654, 2.386, 18.942], [1.015, 1.746, 23.168], [1.015, 7.0, 23.166], [6.268, 2.899, 23.589], [9.781, 9.744, 20.03], [10.181, 2.057, 11.745], [9.769, 8.15, 23.59], [9.766, 9.586, 22.062], [1.032, 0.182, 19.397], [10.057, 1.548, 19.131], [2.76, 8.148, 23.592], [8.015, 7.002, 23.171], [8.015, 0.496, 21.581], [4.514, 0.496, 21.579], [2.765, 4.335, 22.069], [6.266, 8.15, 23.598], [9.766, 5.708, 23.539], [6.251, 4.71, 19.879], [7.599, 2.258, 18.884], [6.325, 7.278, 19.647], [6.4, 8.617, 17.935], [2.388, 7.986, 17.69], [8.218, 0.437, 19.471], [9.758, 7.004, 19.607], [8.019, 3.222, 21.774], [4.515, 5.748, 21.584], [1.018, 5.739, 21.586], [8.28, 4.514, 14.697], [1.017, 3.213, 21.777], [4.515, 6.998, 23.17], [6.262, 0.458, 23.536], [2.764, 9.583, 22.061], [6.669, 8.74, 15.698], [1.015, 8.463, 21.768], [2.768, 5.706, 23.54], [6.267, 4.339, 22.065], [0.999, 1.519, 15.367], [4.467, 0.434, 19.284], [8.054, 4.704, 17.805], [6.265, 9.587, 22.067], [9.769, 4.337, 22.068], [8.013, 6.049, 19.497], [7.896, 7.168, 17.707], [9.612, 4.48, 19.923], [2.856, 3.359, 18.231], [6.259, 10.021, 19.833], [2.763, 2.895, 23.597], [0.901, 6.702, 17.61], [4.516, 3.221, 21.78], [2.416, 1.354, 18.249], [2.763, 4.501, 19.929], [4.529, 6.243, 19.496], [9.472, 10.259, 15.07], [9.764, 0.456, 23.534], [4.516, 8.47, 21.781], [1.015, 0.489, 21.583], [8.143, 9.718, 17.96], [3.067, 3.545, 16.273], [8.014, 5.749, 21.586], [4.006, 5.236, 13.697], [7.812, 5.841, 16.033], [9.766, 2.898, 23.594], [6.263, 5.708, 23.539], [4.457, 4.93, 17.899], [8.016, 1.752, 23.164], [0.891, 5.762, 19.4], [8.014, 8.47, 21.78], [2.764, 0.453, 23.533], [4.514, 1.748, 23.165], [9.549, 3.201, 18.205], [2.873, 9.836, 19.893], [0.874, 9.305, 18.041], [0.906, 4.007, 18.13], [4.286, 8.793, 14.251], [9.286, 3.75, 11.272], [6.555, 1.073, 14.342], [8.739, 6.09, 12.035], [2.595, 7.008, 19.524], [5.288, 10.176, 15.524], [5.129, 10.312, 17.524], [2.95, 6.987, 15.742], [6.189, 3.487, 18.183], [5.888, 6.085, 15.608], [2.683, 9.464, 16.158], [4.482, 7.715, 17.99], [4.04, 5.171, 15.709], [5.66, 7.538, 14.336], [9.672, 8.258, 18.024], [7.797, 2.667, 15.022], [8.447, 8.716, 14.365], [6.196, 3.389, 16.203], [2.613, 1.024, 16.12]]}, "run_times": ["melt and quench of 2 cells with the learned potential PET-MAD, 64 runs (164 atoms): 2,145 to 4,724 s each on 4 vCPUs (AMD EPYC, Intel Xeon).", "r²SCAN relaxation, 127 runs (164 atoms): 98 to 1,416 s each on 16 vCPUs (AMD EPYC, Intel Xeon).", "HSE06 single point, 4 runs (164 atoms): 370 to 740 s each on 16 vCPUs (AMD EPYC, Intel Xeon)."]}